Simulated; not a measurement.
{"material": "amorphous La₀.₈Ta₀.₂O₁.₇ on GaN", "family": "amorphous insulators on GaN and silicon carbide", "design": {"channel": "GaN", "host": "La", "guest": "Ta", "share": 0.2, "nitrogen": 0}, "what": "one cell of amorphous La₀.₈Ta₀.₂O₁.₇", "formula": "La27Ta7O58", "method": "Quenched from the melt with the learned potential PET-MAD, which also gave the vibrations, and relaxed with its cell in r²SCAN (our DFT code). The gap with vibrations is from one snapshot, so its difference from the gap at rest is noisy. A gap is at Γ. It passes over one filled level for every 20 anions, and up to as many empty ones that are spread over fewer than ten atoms. The optical permittivity is from r²SCAN in VASP.", "check_against_measurements": {"summary": "Barriers for holes were compared with 18 photoemission values from three groups, mostly of simple oxides on GaN. A change of insulator within one group's values was 0.63 eV off, against 1.03 eV for predicting no change, but among the metal oxides alone it was hardly better than predicting no change. Barriers for electrons failed the same check (1.6 eV off, no better than no change), and oxynitrides, the interface's own dipole and the other properties are unchecked.", "properties": {"barrier for holes": {"bar": "missed, with an error in a change of 0.63 eV, where 0.5 was allowed and predicting no change gives 1.03", "least_change_taken_as_resolved": "0.65 eV"}}, "failed": {"barrier for electrons": "an error in a change of 1.63 eV, against a bar of 0.50 and 1.60 for predicting no change"}}, "known_limit": "Against 12 measured cases on GaN and SiC, ten of this method's conduction edges were within about 0.8 eV, as often high as low. MgO's was about 3 eV too low, and that of an oxide of Al and Ti 1.5 eV too high. So a change in the barrier for electrons between insulators was no better than predicting none.", "caveats": ["By our own rule, a cell is partly crystallised if its cations' strongest Bragg peak is over half a perfect crystal's. Glassy ones have 0.15 to 0.4 of it, and some lie between.", "The hybrid's gaps of these glasses can miss those of real films by about 2 eV either way. Silica's is 9.9 eV against a measured 8.9 (Afanas'ev and Stesmans, 2000), and MgO's barriers on GaN are 2.3 eV for holes and 0.1 for electrons, against a measured 1.2 and 2.8 (Supardan and colleagues, 2019)."], "quench_ps": 14.1, "partly_crystallised": false, "density_g_cm3": 6.485, "optical_permittivity_zz": 4.101, "gap_ev": {"r2scan": 4.062, "hse06": 5.113, "dielectric_dependent_pbe0": 5.805, "dielectric_dependent_pbe0_with_vibrations": 5.492}, "cations": {"La": {"anions_around": 6.963, "median_bond_angstrom": 2.497}, "Ta": {"anions_around": 5.143, "median_bond_angstrom": 1.942}}, "largest_force_left_ev_angstrom": 0.029, "structure_from_learned_potential": {"lattice_angstrom": [[11.524, 0.0, 0.0], [0.0, 11.524, 0.0], [0.0, 0.0, 11.524]], "sites_fractional": [["La", 0.6105, 0.4223, 0.657], ["La", 0.2598, 0.8743, 0.9625], ["O", 0.6619, 0.2591, 0.547], ["O", 0.8442, 0.5056, 0.3702], ["La", 0.8023, 0.2929, 0.4076], ["O", 0.7016, 0.9931, 0.5589], ["Ta", 0.7869, 0.1329, 0.1662], ["O", 0.8388, 0.9708, 0.1789], ["La", 0.057, 0.6125, 0.9487], ["Ta", 0.2498, 0.3737, 0.3852], ["O", 0.8198, 0.7787, 0.7321], ["O", 0.972, 0.4497, 0.0471], ["La", 0.535, 0.9253, 0.9845], ["O", 0.9843, 0.5971, 0.7456], ["O", 0.4024, 0.0875, 0.9725], ["O", 0.653, 0.5936, 0.2185], ["O", 0.0012, 0.9459, 0.3807], ["La", 0.6284, 0.8485, 0.6799], ["O", 0.1545, 0.7464, 0.0844], ["O", 0.1858, 0.9721, 0.8052], ["Ta", 0.1112, 0.8274, 0.4373], ["O", 0.0365, 0.7176, 0.3111], ["O", 0.3871, 0.3227, 0.0771], ["O", 0.7197, 0.1197, 0.3241], ["O", 0.7156, 0.7312, 0.4439], ["O", 0.8136, 0.5618, 0.9033], ["O", 0.3933, 0.3732, 0.8562], ["O", 0.1651, 0.4117, 0.5238], ["O", 0.4201, 0.5072, 0.6508], ["O", 0.9343, 0.0148, 0.7828], ["La", 0.3941, 0.6662, 0.7934], ["La", 0.8115, 0.3549, 0.9712], ["Ta", 0.8153, 0.6162, 0.7497], ["La", 0.7761, 0.1386, 0.6994], ["La", 0.0287, 0.316, 0.1789], ["La", 0.8307, 0.936, 0.9441], ["O", 0.3593, 0.0008, 0.4348], ["O", 0.4139, 0.7311, 0.3145], ["O", 0.3546, 0.4797, 0.3115], ["Ta", 0.2668, 0.3845, 0.9675], ["O", 0.1407, 0.2029, 0.6726], ["La", 0.4058, 0.6228, 0.4886], ["La", 0.7681, 0.9266, 0.3817], ["O", 0.4277, 0.1468, 0.6534], ["O", 0.2388, 0.5233, 0.0406], ["O", 0.173, 0.2623, 0.031], ["O", 0.1503, 0.0135, 0.0636], ["O", 0.6742, 0.2941, 0.8011], ["O", 0.1512, 0.9322, 0.56], ["La", 0.314, 0.1372, 0.1471], ["La", 0.3123, 0.3131, 0.671], ["O", 0.1227, 0.468, 0.3027], ["O", 0.7812, 0.3023, 0.1887], ["O", 0.6142, 0.4081, 0.0296], ["O", 0.8076, 0.4976, 0.6319], ["O", 0.1648, 0.4019, 0.8348], ["O", 0.9126, 0.1648, 0.0554], ["O", 0.9527, 0.1903, 0.3195], ["O", 0.9207, 0.2647, 0.819], ["La", 0.0369, 0.8905, 0.1715], ["O", 0.2177, 0.8648, 0.3061], ["O", 0.6711, 0.9915, 0.8217], ["La", 0.5209, 0.1365, 0.4516], ["La", 0.3338, 0.9718, 0.6588], ["Ta", 0.4058, 0.8939, 0.3152], ["O", 0.4411, 0.7775, 0.6042], ["O", 0.639, 0.6245, 0.7567], ["O", 0.2079, 0.6799, 0.4581], ["O", 0.2062, 0.7213, 0.8265], ["O", 0.372, 0.3088, 0.4737], ["La", 0.0778, 0.1306, 0.8742], ["O", 0.5608, 0.9319, 0.3446], ["La", 0.0215, 0.5727, 0.4568], ["O", 0.3956, 0.9396, 0.1594], ["La", 0.0103, 0.3722, 0.6903], ["O", 0.5967, 0.4977, 0.44], ["O", 0.1946, 0.2372, 0.3146], ["O", 0.4377, 0.8761, 0.8121], ["O", 0.9205, 0.2321, 0.5602], ["La", 0.231, 0.6434, 0.2302], ["La", 0.5289, 0.2376, 0.9306], ["Ta", 0.7066, 0.5902, 0.3684], ["La", 0.6336, 0.6231, 0.0085], ["O", 0.6963, 0.8075, 0.0082], ["La", 0.5266, 0.3868, 0.2119], ["O", 0.6709, 0.1116, 0.0557], ["O", 0.0003, 0.7531, 0.5402], ["O", 0.4772, 0.2104, 0.2672], ["O", 0.4596, 0.713, 0.9798], ["La", 0.0709, 0.1257, 0.4736], ["O", 0.9825, 0.81, 0.9389], ["La", 0.038, 0.8348, 0.733]]}, "structure_after_r2scan": {"lattice_angstrom": [[11.532, 0.264, 0.12], [0.264, 11.376, -0.408], [0.12, -0.408, 11.626]], "sites_fractional": [["La", 0.6155, 0.4227, 0.6599], ["La", 0.2555, 0.8678, 0.9695], ["O", 0.6623, 0.255, 0.5461], ["O", 0.863, 0.4898, 0.3524], ["La", 0.8042, 0.2912, 0.4147], ["O", 0.7, 0.9875, 0.5553], ["Ta", 0.7888, 0.1375, 0.171], ["O", 0.8377, 0.9671, 0.1723], ["La", 0.0534, 0.6124, 0.9532], ["Ta", 0.2523, 0.3713, 0.387], ["O", 0.8171, 0.7801, 0.7424], ["O", 0.962, 0.4532, 0.0516], ["La", 0.5298, 0.9255, 0.9966], ["O", 0.9861, 0.5953, 0.7482], ["O", 0.3968, 0.0802, 0.9669], ["O", 0.6578, 0.5851, 0.209], ["O", 0.9932, 0.9535, 0.3977], ["La", 0.6277, 0.8551, 0.6832], ["O", 0.1508, 0.7518, 0.0929], ["O", 0.1864, 0.9698, 0.8136], ["Ta", 0.1059, 0.8281, 0.4441], ["O", 0.037, 0.7212, 0.3161], ["O", 0.3904, 0.3167, 0.0666], ["O", 0.7151, 0.12, 0.3273], ["O", 0.73, 0.7227, 0.4294], ["O", 0.8105, 0.5573, 0.8996], ["O", 0.3952, 0.3819, 0.8547], ["O", 0.159, 0.4168, 0.524], ["O", 0.4249, 0.5094, 0.6409], ["O", 0.9339, 0.012, 0.789], ["La", 0.4026, 0.6704, 0.7869], ["La", 0.8045, 0.3512, 0.9717], ["Ta", 0.815, 0.6157, 0.7532], ["La", 0.7872, 0.1319, 0.6928], ["La", 0.0235, 0.3318, 0.1821], ["La", 0.8225, 0.9386, 0.943], ["O", 0.3598, 0.0096, 0.4471], ["O", 0.4111, 0.7317, 0.3104], ["O", 0.3597, 0.4719, 0.3194], ["Ta", 0.27, 0.3835, 0.9698], ["O", 0.1575, 0.1942, 0.6608], ["La", 0.417, 0.6239, 0.4792], ["La", 0.7666, 0.9213, 0.3751], ["O", 0.4343, 0.1613, 0.6959], ["O", 0.2328, 0.5257, 0.0472], ["O", 0.1718, 0.2687, 0.033], ["O", 0.1452, 0.0213, 0.0699], ["O", 0.6811, 0.2908, 0.7935], ["O", 0.1556, 0.9334, 0.5675], ["La", 0.3122, 0.1447, 0.1432], ["La", 0.3117, 0.3276, 0.6747], ["O", 0.129, 0.4698, 0.3049], ["O", 0.7465, 0.3079, 0.1976], ["O", 0.6096, 0.4098, 0.0142], ["O", 0.8167, 0.4921, 0.6289], ["O", 0.1638, 0.3959, 0.8402], ["O", 0.9026, 0.1677, 0.0455], ["O", 0.9332, 0.1856, 0.281], ["O", 0.925, 0.2654, 0.8147], ["La", 0.0382, 0.9087, 0.1829], ["O", 0.2148, 0.8754, 0.3193], ["O", 0.6647, 0.0133, 0.8193], ["La", 0.5236, 0.1374, 0.4416], ["La", 0.3328, 0.9864, 0.6745], ["Ta", 0.3987, 0.8973, 0.3175], ["O", 0.4472, 0.7799, 0.6011], ["O", 0.6387, 0.6253, 0.7554], ["O", 0.2102, 0.6819, 0.4572], ["O", 0.2071, 0.7127, 0.8301], ["O", 0.3638, 0.2957, 0.4784], ["La", 0.0711, 0.1328, 0.8875], ["O", 0.5566, 0.9304, 0.3364], ["La", 0.0193, 0.5746, 0.46], ["O", 0.3853, 0.941, 0.1648], ["La", 0.0115, 0.3711, 0.6926], ["O", 0.616, 0.4901, 0.4307], ["O", 0.1892, 0.2357, 0.3144], ["O", 0.4465, 0.876, 0.8122], ["O", 0.9331, 0.2271, 0.5522], ["La", 0.2291, 0.6432, 0.2341], ["La", 0.5251, 0.2133, 0.8931], ["Ta", 0.7201, 0.5774, 0.3523], ["La", 0.6257, 0.6209, 0.0082], ["O", 0.6916, 0.8041, 0.9921], ["La", 0.5383, 0.3723, 0.1974], ["O", 0.6696, 0.1081, 0.0623], ["O", 0.9976, 0.7598, 0.5473], ["O", 0.4669, 0.2076, 0.2663], ["O", 0.4518, 0.72, 0.9819], ["La", 0.0979, 0.1216, 0.4788], ["O", 0.9843, 0.8131, 0.9421], ["La", 0.0431, 0.8285, 0.7402]]}, "run_times": ["r²SCAN and HSE06 on the channel's crystal in our DFT code (4 atoms): 11 s on 16 vCPUs (Intel Xeon).", "melt, quench and vibrations of the glass with PET-MAD, 6 runs (92 atoms): 777 to 932 s each on 4 vCPUs (Intel Xeon).", "r²SCAN relaxation of the glass in our DFT code, 6 runs (92 atoms): 192 to 1,017 s each on 16 vCPUs (AMD EPYC, Intel Xeon).", "levels of the glass in our DFT code, once with HSE06 and twice with dielectric-dependent PBE0, 6 runs (92 atoms): 218 to 322 s each on 16 vCPUs (AMD EPYC).", "melt and quench of the insulator on the channel with PET-MAD, 10 runs (274 atoms): 788 to 3,879 s each on 16 vCPUs (AMD EPYC, Intel Xeon).", "r²SCAN relaxation of the stack in our DFT code, 10 runs (364 atoms): 490 to 1,588 s each on 16 vCPUs (AMD EPYC, Intel Xeon)."]}